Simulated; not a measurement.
{"formula": "NaCaIrH6", "space_group": "F-43m", "property": "Seebeck coefficient against doping and temperature", "of": {"carriers": "electrons"}, "method": {"name": "Boltzmann equation at a constant relaxation time, on HSE06's bands with spin–orbit coupling, as our own script fitted them to its levels and r²SCAN's", "program": "The DFT code and BoltzTraP2 26.3.1", "known_error": "In our only tests with gaps over 1 eV in r²SCAN, on three oxides and TiCoSb, whose gaps reach 2.2 eV, it fell short of all 14 measured coefficients, typically by a third."}, "notes": ["BoltzTraP2 interpolated the bands from 79 k-points that symmetry leaves distinct, and misses further points near the edges by about 1 meV.", "Each mass is that of one parabolic band with as many electrons and the same conductivity or Seebeck coefficient.", "While one sign of carrier conducts, the coefficient depends on how the relaxation time changes with energy, and not on its length. The second set of values has scattering in proportion to the density of states, which in doped crystals missed measurements by more, nearly always falling short, and sometimes had the wrong sign.", "The highest power factor is sought among the dopings of 10¹⁷ to 10²¹ per cm³ that give the coefficient the carriers' own sign, and leave the Fermi level within 0.5 eV of the gap.", "Doping only moves the Fermi level in the static crystal's bands, which is crude at 10²¹ per cm³. Phonon drag and polarons are left out, and whether the crystal can be so doped or so heated isn't calculated.", "The remaining notes are on the crystal's structure and ground state.", "The gap in r²SCAN is typically 20 to 30% too narrow, by our tests.", "With spin–orbit coupling a gap in r²SCAN is usually too narrow, so it needn't be nearer the real one than the gap without."], "caution": "Some of these results are doubtful; see the notes after them.", "structure": {"cell": {"a": 7.175}, "sites": [["Na", "4a", 0, 0, 0], ["Ca", "4b", 0.5, 0.5, 0.5], ["Ir", "4c", 0.25, 0.25, 0.25], ["H", "24g", 0.0177, 0.25, 0.25]], "relaxed_in": "r²SCAN", "starting_structure": "a calculated one from the Materials Project"}, "values": {"net_doping_per_cm3": [1e+18, 1e+19, 1e+20, 1e+21], "seebeck_coefficient_microvolt_per_K": {"300 K": [-506, -310, -132, -34], "600 K": [-596, -398, -208, -66], "900 K": [-649, -451, -257, -95]}, "seebeck_coefficient_with_scattering_by_density_of_states_microvolt_per_K": {"300 K": [-458, -264, -97, -18], "600 K": [-547, -350, -164, -37], "900 K": [-598, -401, -209, -56]}, "conductivity_over_relaxation_time_1e18_per_ohm_m_s": {"300 K": [0.052, 0.52, 5.2, 47], "600 K": [0.051, 0.51, 5.0, 46], "900 K": [0.049, 0.49, 4.9, 45]}, "fermi_level_above_the_conduction_band_bottom_eV": {"300 K": [-0.09, -0.03, 0.06, 0.31], "600 K": [-0.23, -0.11, 0.03, 0.3], "900 K": [-0.39, -0.21, -0.02, 0.29]}, "conductivity_mass_in_electron_masses": {"300 K": [0.54, 0.54, 0.55, 0.61], "600 K": [0.55, 0.56, 0.56, 0.61], "900 K": [0.57, 0.57, 0.58, 0.63]}, "seebeck_mass_in_electron_masses": {"300 K": [1.1, 1.1, 1.1, 1.1], "600 K": [1.1, 1.1, 1.1, 1.1], "900 K": [1.1, 1.1, 1.1, 1.1]}, "highest_power_factor_over_relaxation_time_1e10_W_per_m_K2_s": {"300 K": 9.0, "600 K": 25, "900 K": 44}, "doping_at_that_power_factor_per_cm3": {"300 K": 1e+20, "600 K": 3e+20, "900 K": 5e+20}, "seebeck_coefficient_at_that_power_factor_microvolt_per_K": {"300 K": -130, "600 K": -136, "900 K": -139}, "gap_of_these_bands_eV": 4.48}, "ground_state": {"method": "r²SCAN", "program": "dft", "energy_above_hull_meV_per_atom": 0, "magnetic_order": "none"}, "notes_on_the_results": {"notes": ["The bands are r²SCAN's, corrected by a fit to HSE06's own levels at 56 k-points. Near the edges the fit misses a point that is left out of it by about 4 meV, on average.", "The bands have a gap of 4.48 eV, against a gap of 3.52 eV in r²SCAN with spin–orbit coupling.", "Within 0.3 eV of their bottom, the conduction bands have minima at X (3 valleys). Near the valence band's top the fit misses one of HSE06's own levels by 27 meV. Valleys with a barrier of under 15 meV between them count as one."]}, "run_times": {"this_property": ["r²SCAN+SOC single point with band energies, 4 runs (9 atoms, 5×5×5 k-mesh): from 13 s (bands at 8 k-points) to 18 s (bands at 22 k-points) on 4 vCPUs (Intel Xeon), summing to 61 s.", "r²SCAN+SOC single point with band energies (9 atoms, 5×5×5 k-mesh, bands at 54 k-points): 7 s on 16 vCPUs (Intel Xeon).", "Gaussian-process model of a hybrid's correction to the bands, 3 runs: 1 to 2 s each on 4 vCPUs (AMD EPYC), summing to 5 s.", "HSE06+SOC single point with band energies, 2 runs (9 atoms, 4×4×4 k-mesh, light settings): 68 s (bands at 28 k-points) and 78 s (bands at 20 k-points) on 16 vCPUs (Intel Xeon).", "BoltzTraP2, band interpolation and Boltzmann transport (9 atoms, 12 bands, 79 irreducible k-points): 12 s on 4 vCPUs (AMD EPYC).", "BoltzTraP2, band interpolation and search for valleys (9 atoms, 12 bands, 79 irreducible k-points): 4 s on 4 vCPUs (AMD EPYC).", "Together these used 46 vCPU-minutes."]}}